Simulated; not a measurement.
{"formula": "AsTe3", "space_group": "R-3m", "property": "plasma frequency and Fermi velocity", "method": {"name": "r²SCAN+rVV10", "program": "The DFT code and BoltzTraP2 26.3.1", "known_error": "In our tests on 28 metals, its plasma frequencies missed the measured ones by 13% in the median and were mostly too high, most of all in the magnets Fe and FeSn, at 1.7 and 2.6 times the measured."}, "notes": ["BoltzTraP2 interpolated the bands from 3581 irreducible k-points. The sums over the Fermi surface are at 300 K, without spin–orbit coupling. The plasma frequency is Drude's, unscreened. All electrons are taken to have one mean free path λ, which isn't calculated. Correlations that make electrons heavier are left out."], "structure": {"cell": {"a": 4.234, "c": 21.968}, "sites": [["As", "3a", 0, 0, 0], ["Te", "3b", 0, 0, 0.5], ["Te", "6c", 0, 0, 0.2584]], "relaxed_in": "r²SCAN+rVV10", "starting_structure": "a calculated one from the Alexandria database"}, "values": {"plasma_frequency_eV": 10.4, "rms_fermi_velocity_1e5_m_per_s": 15.1, "resistivity_times_mean_free_path_1e-16_ohm_m2": 6.98, "lowest_plasma_frequency_eV": 10.1, "highest_plasma_frequency_eV": 10.97, "resistivity_times_mean_free_path_along_best_axis_1e-16_ohm_m2": 6.39, "resistivity_times_mean_free_path_along_worst_axis_1e-16_ohm_m2": 7.32}, "ground_state": {"method": "r²SCAN+rVV10", "program": "dft", "energy_above_hull_meV_per_atom": 100, "magnetic_order": "none"}, "notes_on_the_results": {"notes": ["The plasma frequency is 10.10 eV in the ab plane and 10.97 along c, with a root mean square of 10.40. On their own k-mesh, these sums have 0.51 states per eV and atom at the Fermi level.", "The resistivity times λ is 7.32 × 10⁻¹⁶ Ω m² in the ab plane and 6.39 along c, with a harmonic mean of 6.98.", "The remaining notes are on the crystal's structure and ground state.", "The crystal's relaxation began in space group C2/m with 4 atoms in the primitive cell, and ended within 0.03 Å of the higher symmetry of space group R-3m."]}, "run_times": {"this_property": ["r²SCAN+rVV10 single point with band energies (4 atoms, 405 k-points, bands at 199 k-points): 23 s on 4 vCPUs (AMD EPYC).", "r²SCAN+rVV10 single point with band energies, 7 runs (4 atoms, 405 k-points): from 9 s (bands at 518 k-points) to 22 s (bands at 1,277 k-points) on 16 vCPUs (AMD EPYC), summing to 95 s.", "BoltzTraP2, band interpolation and Boltzmann transport, 3 runs (4 atoms, 3 bands): from 8 s (199 irreducible k-points) to 13 s (1,277 irreducible k-points) on 4 vCPUs (AMD EPYC), summing to 29 s.", "BoltzTraP2, band interpolation and Boltzmann transport (4 atoms, 3 bands, 3,581 irreducible k-points): 52 s on 32 vCPUs (AMD EPYC).", "Together these used 57 vCPU-minutes."]}}